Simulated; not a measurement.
{"material": "amorphous Zr₇₄Si₂₆ oxide", "family": "optical oxide films and glasses", "design": {"base": "Zr", "second": "Si", "second_percent": 26, "third": null, "third_percent": 0, "fourth": null, "fourth_percent": 0}, "nominal_atomic_percent": {"O": 66.67, "Si": 8.67, "Zr": 24.67}, "method": "The learned potential PET-MAD-S 1.6 cooled 6 melts of about 102 atoms (starting temperature 3800 to 4300 K) at 84 to 95 K/ps, with its pressure corrected to DFT's, to 45% of their starting temperature, and then to 300 K in a few ps. r²SCAN+rVV10 then relaxed each glass's atoms and volume at 0 K. Springs kept the hot anions from pairing. So fast a quench leaves more disorder than a real glass has, and the composition may really crystallise or unmix. VASP then calculated the cells in r²SCAN+rVV10 at one k-point, without spin. A cell counts as relaxed if no force is over 0.15 eV/Å. A learned potential proposes how the ions follow a strain or a field, and directions in which it slides are pinned. That can leave one cell's modulus a fifth too high. The moduli are Voigt's averages, an upper bound. Neighbours are counted within 1.32 times the cation's usual distance to its three nearest anions, and their means are over the cations. The mean bond length averages each kind of bond's median. The formation energy is from the elements' crystals and molecules, whose runs had their own cutoff and k-meshes, with no correction. The electrons' responses are plain r²SCAN's. The spectrum is of independent electrons on a finer mesh, with the empty bands raised by HSE06's shift. Tauc's line is fitted where α is 30,000 to 200,000 per cm, and no gap is given where it ends well below the cells' lowest transitions. The index is at 633 nm, from ε∞ in a finite field, with that spectrum's dispersion.", "check_against_measurements": {"summary": "Against measurements on dense films and bulk glasses of oxides and oxynitrides, this method's mean error, and its root-mean-square error in a change, were: density 1% low and 5% (45 cases); Young's modulus 18% low and 21% (29 cases); index 1% high and 3% (34 cases); dielectric constant κ 3% low and 37% (76 cases); Tauc gap 13% low and 23% (31 cases, and 1 with no value). Over amorphous materials of all sorts, they were 1% high and 2% for 50 bond lengths, and 1% high and 13% for 53 coordination numbers. No formation energy or thermal conductivity was compared.", "properties": {"density": {"bar": "met", "least_change_taken_as_resolved": "12%"}, "Young's modulus": {"bar": "missed, with an error in a change of 21% (23% among films), against a bar of 11% and 64% for predicting no change", "least_change_taken_as_resolved": "26%"}, "refractive index": {"bar": "missed, with an error in a change of 4.1% among films, against a bar of 3.5% and 19% for predicting no change", "least_change_taken_as_resolved": "7%"}, "dielectric constant κ": {"bar": "missed, with an error in a change of 37% (45% among films), against a bar of 15% and 90% for predicting no change", "least_change_taken_as_resolved": "57%"}, "Tauc gap": {"bar": "missed, with an error in a change of 23%, against a bar of 9% and 39% for predicting no change", "least_change_taken_as_resolved": "26%"}, "mean bond length": {"bar": "missed, with an error in a change of 2.7% among films, against a bar of 2% and 22% for predicting no change", "least_change_taken_as_resolved": "4%"}, "mean coordination number": {"bar": "missed, with an error in a change of 13% (15% among films), against a bar of 10% and 69% for predicting no change", "least_change_taken_as_resolved": "17%"}}}, "known_limit": "In the comparison with measurements, five of nine films with much La or Zr had a calculated κ of 1.6 to 1.8 times the measured one, though two of LaLuO₃ had a third too little. So a rise in κ that comes from adding either may not be real.", "density_g_per_cm3": {"mean": 4.602, "standard_error": 0.058, "cells": 6}, "youngs_modulus_gpa": {"mean": 104.824, "standard_error": 6.203, "cells": 5}, "refractive_index": {"mean": 2.006, "standard_error": 0.013, "cells": 4}, "static_dielectric_constant": {"mean": 16.616, "standard_error": 0.789, "cells": 4}, "tauc_gap_ev": {"mean": 5.299, "standard_error": 0.045, "cells": 4}, "mean_coordination": {"mean": 5.744, "standard_error": 0.047, "cells": 6}, "mean_bond_length_angstrom": {"mean": 2.041, "standard_error": 0.005, "cells": 6}, "formation_energy_ev_per_atom": {"mean": -3.448, "standard_error": 0.006, "cells": 6}, "reuss_lower_bound_on_youngs_modulus_gpa": 89.168, "neighbours": {"O": {"Si": {"number": 0.527, "median_distance_angstrom": 1.631}, "Zr": {"number": 2.345, "median_distance_angstrom": 2.133}}, "Si": {"O": {"number": 4.038, "median_distance_angstrom": 1.631}}, "Zr": {"O": {"number": 6.347, "median_distance_angstrom": 2.133}}}, "spectrum": {"note": "Near and below the gap it includes the defect states that so fast a quench leaves.", "photon_energy_ev": [4.3, 4.8, 5.3, 5.8, 6.3, 6.8, 7.3, 7.8, 8.3], "epsilon_2": [0.0, 0.0, 0.055, 0.388, 1.436, 3.0, 4.182, 4.54, 4.574]}, "notes_on_the_results": {"remarks": ["Cell 6 gave no elastic constants. They came out unstable, which this method's noise can cause.", "HSE06's highest filled and lowest empty levels at Γ, which may be a defect's, lie 5.21, 5.14, 5.27, 4.55 eV apart in the cells. It puts the six levels on each side of the gap 1.15 eV further apart, on average, than r²SCAN does.", "Tauc's line is fitted to the cells' mean r²SCAN spectrum of independent electrons, raised by that much, where α is 30,000 to 200,000 cm⁻¹. α first reaches 10,000 cm⁻¹ at 5.45 eV and 100,000 cm⁻¹ at 6.10 eV.", "The cells' own indices are 2.008, 1.970, 2.014, 2.032, and those cells' mean density is 4.626 g/cm³."]}, "run_times": ["melt and quench on the learned potential PET-MAD-S 1.6 (with VASP's single points, to correct its pressure), 6 runs (99 to 102 atoms): 4,096 to 9,321 s each on 4 vCPUs (AMD EPYC, Intel Xeon).", "r²SCAN+rVV10 relaxation in VASP, 6 runs (99 to 102 atoms): 292 to 4,348 s each on 16 vCPUs (AMD EPYC).", "r²SCAN response to a field in VASP, 4 runs (99 to 102 atoms): 1,858 to 2,506 s each on 16 vCPUs (AMD EPYC, Intel Xeon).", "r²SCAN+rVV10 force constants in VASP, 4 runs (99 to 102 atoms): 558 to 764 s each on 16 vCPUs (AMD EPYC).", "r²SCAN+rVV10 elastic constants in VASP, 5 runs (99 to 102 atoms): 714 to 1,518 s each on 16 vCPUs (AMD EPYC, Intel Xeon).", "HSE06 levels in VASP, 4 runs (99 to 102 atoms): 163 to 373 s each on 16 vCPUs (AMD EPYC, Intel Xeon).", "r²SCAN optical spectrum in VASP, 4 runs (99 to 102 atoms): 785 to 1,400 s each on 16 vCPUs (AMD EPYC, Intel Xeon).", "r²SCAN+rVV10 elastic constants in VASP, with no result: 1,217 s on 16 vCPUs (AMD EPYC)."]}